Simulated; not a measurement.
{"formula": "Al2(PO4)(OH)3", "space_group": "C2/m", "property": "electronic permittivity and Born charges", "method": {"name": "HSE06 perturbation theory, with the ions held, on the structure from r²SCAN", "program": "dft", "known_error": "In our tests of HSE06 on 19 crystals without moments, the electronic permittivity was typically 2% from the measured one, and at worst 35% too low, but no tested crystal was molecular or hydrogen-bonded."}, "notes": ["The indices and the reflectance, at normal incidence, hold well below the gap and above the vibrations, and the polarisability is by Clausius and Mossotti's relation. A single permittivity is a mean over directions, and the single index and the reflectance follow from the mean electronic permittivity. The principal indices are listed lowest first, and the birefringence is their spread.", "Tensors have x along a and y in the plane of a and b, and a Born tensor is that of the atom at its site's listed position, with a row for each direction of the field. An element's sites are numbered in the structure's order.", "The structure's stability wasn't tested in HSE06.", "The remaining notes are on the crystal's structure and ground state.", "The gap in r²SCAN is typically 20 to 30% too narrow, by our tests."], "structure": {"cell": {"a": 13.173, "b": 8.016, "c": 5.071, "beta": 112.35}, "sites": [["Al", "4g", 0, 0.1989, 0], ["Al", "4i", 0.1868, 0, 0.9735], ["H", "4i", 0.1309, 0, 0.3977], ["H", "8j", 0.1037, 0.2497, 0.6786], ["P", "4i", 0.3508, 0, 0.6226], ["O", "4i", 0.0864, 0, 0.1949], ["O", "4i", 0.2549, 0, 0.7244], ["O", "4i", 0.3028, 0, 0.2943], ["O", "8j", 0.0801, 0.3423, 0.2855], ["O", "8j", 0.105, 0.1813, 0.8367]], "relaxed_in": "r²SCAN", "starting_structure": "a calculated one from the Materials Project"}, "values": {"electronic_permittivity": 2.43, "refractive_index": 1.56, "principal_refractive_indices": [1.549, 1.555, 1.572], "birefringence": 0.023, "reflectance_below_the_gap": 0.048, "electronic_polarisability_Å3_per_formula_unit": 9.54, "electronic_permittivity_tensor": [[2.42, 0, 0.01], [0, 2.4, 0], [0.01, 0, 2.47]], "born_charges_e": [{"site": "Al1", "mean": 3.08, "tensor": [[3.09, 0, 0.27], [0, 3.25, 0], [0.09, 0, 2.9]]}, {"site": "Al2", "mean": 2.9, "tensor": [[3.13, 0, -0.34], [0, 2.51, 0], [-0.07, 0, 3.07]]}, {"site": "H1", "mean": 0.57, "tensor": [[0.52, 0, 0.29], [0, 0.36, 0], [0.22, 0, 0.83]]}, {"site": "H2", "mean": 0.56, "tensor": [[0.45, 0.09, -0.11], [0.09, 0.56, -0.2], [-0.09, -0.16, 0.67]]}, {"site": "P", "mean": 3.57, "tensor": [[3.63, 0, 0.12], [0, 3.61, 0], [0.06, 0, 3.48]]}, {"site": "O1", "mean": -1.5, "tensor": [[-1.5, 0, -0.19], [0, -1.5, 0], [-0.12, 0, -1.49]]}, {"site": "O2", "mean": -1.76, "tensor": [[-2.61, 0, 0.54], [0, -1.03, 0], [0.5, 0, -1.64]]}, {"site": "O3", "mean": -1.68, "tensor": [[-1.27, 0, -0.28], [0, -1.1, 0], [-0.3, 0, -2.68]]}, {"site": "O4", "mean": -1.71, "tensor": [[-1.4, -0.6, -0.27], [-0.58, -2.15, -0.46], [-0.27, -0.49, -1.59]]}, {"site": "O5", "mean": -1.44, "tensor": [[-1.55, 0.13, 0.17], [0.19, -1.46, 0.23], [0.17, 0.23, -1.31]]}]}, "measured": ["Measured: refractive index 1.576 (augelite, at 589 nm, biaxial).", "Measured: size of the birefringence 0.014 (augelite, single crystal, at 589 nm).", "Measured: size of the birefringence 0.017 (augelite)."], "ground_state": {"method": "r²SCAN", "program": "dft", "energy_above_hull_meV_per_atom": 0, "magnetic_order": "none"}, "run_times": {"this_property": ["HSE06 single point (26 atoms, 12 k-points): 7 s on 16 vCPUs (AMD EPYC).", "HSE06 DFPT permittivity and Born charges with their ground state (26 atoms, 12 k-points, further k-points of its own for the field's response): 40 s on 16 vCPUs (AMD EPYC).", "Together these used 13 vCPU-minutes."]}}